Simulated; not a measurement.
{"formula": "Ba6BiSb2I3", "space_group": "C2/m", "property": "Mössbauer parameters", "of": {"nucleus": "121Sb"}, "method": {"name": "r²SCAN+rVV10", "program": "dft", "known_error": "In our tests its isomer shifts missed 16 measured ones by 0.5 mm/s on average, and its quadrupole couplings missed 83 measured ones of various elements, three of them Sb's, by 10% in the median."}, "notes": ["The parameters are for atoms at rest. Velocities are for the γ ray of 37.13 keV. The coupling is eQVzz, for the ground level's tabulated quadrupole moment Q of −543 mb (Stone, IAEA, INDC(NDS)-0833, 2021).", "The isomer shift is against InSb, from the density at the nucleus by a straight line that is fitted to the measured shifts of 16 sites. In our tests that line put InSb itself at +0.47 mm/s, and not at zero. How well it ranks similar crystals hasn't been tested.", "Spin–orbit coupling is left out, which can move the gradients at and beside Bi, Sb and I. In our tests it moved some heavy elements' by next to nothing, and Bi's in Bi₂Se₃ by over half.", "The remaining notes are on the crystal's structure and ground state.", "The ground state's two gaps alone don't show whether spin–orbit coupling has inverted the bands.", "Without spin–orbit coupling, the gap in r²SCAN+rVV10 of a compound of Pb, Bi or Po can be far wider than the real one, as it is in PbTe and Bi₂Te₃.", "With spin–orbit coupling a gap in r²SCAN+rVV10 is usually too narrow, unless the bands are inverted, so it needn't be nearer the real one than the gap without."], "structure": {"cell": {"a": 21.942, "b": 5.07, "c": 10.054, "beta": 102.57}, "sites": [["Ba", "4i", 0.1611, 0, 0.1019], ["Ba", "4i", 0.1736, 0, 0.5661], ["Ba", "4i", 0.4927, 0, 0.764], ["Bi", "2a", 0, 0, 0], ["Sb", "4i", 0.3331, 0, 0.6661], ["I", "2c", 0, 0, 0.5], ["I", "4i", 0.3336, 0, 0.1669]], "relaxed_in": "r²SCAN+rVV10", "starting_structure": "a calculated one from the Alexandria database"}, "values": {"sites": {"Sb": {"isomer_shift_mm_per_s": 1.16, "quadrupole_coupling_mm_per_s": -2.12, "Vzz_1e21_V_per_m2": 4.84, "asymmetry": 0.05, "Vzz_axis": "at 58° to its shortest bond (to Ba)"}}}, "ground_state": {"method": "r²SCAN+rVV10", "program": "dft", "energy_above_hull_meV_per_atom": 0, "magnetic_order": "none"}, "notes_on_the_results": {"notes": ["By Löwdin's projections, Sb's valence shell holds 1.53 s and 4.07 p electrons, of which the p orbital along the axis of Vzz holds 1.37 electrons, and the two across it 1.35 each on average. These counts move charge from anions to cations, so they compare only between sites with like neighbours, and to about 0.03 electron. In our tests an imbalance of under 0.2 electron followed the gradient poorly. In a few test crystals an s electron was worth about −19 mm/s of shift, and a p electron +1."]}, "run_times": {"this_property": ["r²SCAN+rVV10 single point with electric field gradients (12 atoms, 80 k-points): 23 s on 16 vCPUs (Intel Xeon).", "r²SCAN+rVV10 single point (12 atoms, 80 k-points): 29 s on 16 vCPUs (Intel Xeon).", "Together these used 14 vCPU-minutes."]}}